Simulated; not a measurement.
{"formula": "FeCuZn4", "space_group": "C2/m", "property": "relaxed structure and formation energy", "method": {"name": "r²SCAN", "program": "dft", "known_error": "On magnetic metals in our tests, it missed measured formation enthalpies by 0.08 eV per atom and volumes by 2% on average. Its competing phases and elements may have used any of our builds. Put on one zero, their energies agreed within 0.13 meV per atom in nine of ten, but about one magnetic run in fifty ended in another state."}, "notes": ["The hull is built from a list of measured and predicted phases of these elements, in the same method. Most of those were relaxed by a learned potential and then loosely by DFT, which in a few left the potential's cell as it was.", "In our tests the cohesive energies of 22 transition metals missed by 0.4 eV per atom on average, and a compound carries its elements' errors in proportion.", "The states at the Fermi level are averaged over about 0.1 eV.", "A label such as Zn1 counts that element's sites, in the structure's order.", "The formation energy is relative to ferromagnetic bcc Fe, fcc Cu and hcp Zn.", "Our list of phases has no other structure of this formula, so none was compared.", "r²SCAN puts the magnetic metals Cr, Fe and Co too low in energy beside many of their compounds, so one that has been made can seem unstable, most of all where that element is among its competing phases. In our tests, the formation energies of CoSb, Co₂P, Zr₂Co, HfCo₂, FeGe, FeSi and Cr₃Si lay about 0.1 to 0.2 eV per atom above measured ones, but those of Pt's alloys with Cr or Fe (CrPt₃, FePt, FePt₃ and Fe₃Pt) lay about as far below.", "r²SCAN can give a metal moments that are too large, or that the real one lacks, and can choose the wrong order."], "values": {"formation_energy_eV_per_atom": -0.01, "energy_above_hull_meV_per_atom": 63, "cohesive_energy_eV_per_atom": 2.42, "band_gap_eV": 0.0, "states_at_fermi_level_per_eV_per_atom": 0.33, "unenhanced_sommerfeld_coefficient_mJ_per_K2_per_mol_of_atoms": 0.78, "density_g_per_cm3": 8.11, "volume_Å3_per_atom": 13.0, "magnetic_order": "antiferromagnetic", "kind_of_order_is_decided_in_this_method": true, "net_moment_μB_per_formula_unit": 0.0, "dimensions_of_bonding": 3, "is_polar": false, "nearest_neighbours_Å": {"Cu–Zn": 2.59, "Fe–Zn": 2.62}, "neighbours": {"Fe": "10 Zn (4 at 2.62, 4 at 2.63 and 2 at 2.69 Å) and 2 Fe at 2.64 Å [cuboctahedron]", "Cu": "10 Zn (4 at 2.59, 4 at 2.62 and 2 at 2.73 Å) and 2 Cu at 2.64 Å [cuboctahedron]", "Zn1": "2 Cu at 2.62 Å, 3 Fe (2 at 2.63 and 1 at 2.69 Å) and 7 Zn (2 at 2.64, 3 at 2.65 and 2 at 2.66 Å) [cuboctahedron]", "Zn2": "3 Cu (2 at 2.59 and 1 at 2.73 Å), 2 Fe at 2.62 Å and 7 Zn (2 at 2.64 and 5 at 2.65 Å) [cuboctahedron]"}, "shortest_distances_of_other_pairs_Å": {"Fe–Cu": 3.66}, "lowest_mixture_of_other_formulas": [{"formula": "Cu17Zn35", "space_group": "P1", "share_of_atoms": 0.51, "formation_energy_eV_per_atom": -0.115, "structure_is_from": "the Materials Project"}, {"formula": "Fe4Zn9", "space_group": "I-43m", "share_of_atoms": 0.467, "formation_energy_eV_per_atom": -0.031, "structure_is_from": "the Materials Project"}, {"formula": "Fe", "share_of_atoms": 0.023}], "energy_above_that_mixture_meV_per_atom": 63}, "structure": {"cell": {"a": 8.848, "b": 2.641, "c": 7.326, "beta": 114.26}, "sites": [["Fe", "2a", 0, 0, 0], ["Cu", "2c", 0, 0, 0.5], ["Zn", "4i", 0.3337, 0, 0.169], ["Zn", "4i", 0.3383, 0, 0.6667]], "relaxed_in": "r²SCAN", "before_relaxation": {"source": "a calculated one from the Alexandria database", "space_group": "P-1", "cell": {"a": 2.638, "b": 4.422, "c": 7.055, "alpha": 82.16, "beta": 82.44, "gamma": 79.99}, "sites": [["Fe", "1a", 0, 0, 0], ["Cu", "1g", 0, 0.5, 0.5], ["Zn", "2i", 0.3394, 0.9959, 0.3296], ["Zn", "2i", 0.3495, 0.4959, 0.8357]]}}, "notes_on_the_results": {"notes": ["DFT reaches this structure both by itself and after a learned potential has taken the relaxation's first steps. No distortion of lower symmetry was looked for, except any that an order of spins or orbitals brings, so the crystal may be unstable against one.", "The crystal's relaxation began in space group P-1 with 6 atoms in the primitive cell, and ended within 0.03 Å of the higher symmetry of space group C2/m."]}, "run_times": {"relaxation_and_ground_state": ["The learned potential PET-OMat, first guess at the structure, which DFT may not use (6 atoms): 7 s on 4 vCPUs (AMD EPYC).", "r²SCAN single point, 3 runs (6 atoms): from 14 s (135 k-points, spin-polarised) to 14 s (448 k-points, light settings) on 4 vCPUs (Intel Xeon), summing to 42 s.", "r²SCAN single point, 18 runs (spin-polarised, light settings): from 5 s (6 atoms, 448 k-points) to 51 s (24 atoms, 126 k-points) on 16 vCPUs, summing to 4.8 min.", "r²SCAN relaxation, 9 runs (spin-polarised): from 17 s (6 atoms, 216 k-points, 4 steps) to 2.4 min (12 atoms, 256 k-points, 7 steps) on 16 vCPUs, summing to 8.8 min.", "r²SCAN single point with band energies (12 atoms, 624 k-points, bands at 790 k-points, spin-polarised): 1.8 min on 16 vCPUs (Intel Xeon).", "Together these used 4.1 vCPU-hours."]}}